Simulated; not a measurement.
{"formula": "Sr3PbF8", "space_group": "I4/mmm", "property": "orbital make-up of the electronic states", "method": {"name": "r²SCAN, with Löwdin's projections of the states", "program": "our DFT code", "known_error": "In our tests on 61 crystals, our DFT code and VASP agreed within 0.05 eV on a centre and 1 point on a share nine times in ten, but another choice of orbitals often changes a share by 10 to 60% of itself, and typically moves a centre by 0.1 eV, or by 0.3 for an early metal's d and 0.7 for a metal's p."}, "notes": ["Our DFT code projects the states on free atoms' orbitals, made orthogonal by Löwdin's method, and our own script averages over energy, so counts and shares are approximate.", "A shell's centre is the mean energy of the middle 80% of its filled states, over all its element's atoms, and its marks are the means around their 10% and 90% points. Its count includes its share of the bonds, so a formally empty shell has one too.", "What a shell has below the lowest energy that is counted, as in the 2s bands of N, O and F, is left out, so its count can be short.", "Energies are from the valence-band top, and states are counted down to −12 eV, or −17 for Pb 6s. A shell may have gaps between its marks, so its centre is a mean and needn't be a level. Weight in a distant band can pull a mark far out, and the centre too.", "The shares of the highest filled and the lowest empty state are means over any states that are degenerate with them. Those within 0.3 eV can differ, since a flatter band nearby can outweigh that state.", "The rest of the states lies in shells that aren't named, such as most elements' outer s, or in no orbital, as between the atoms. Most metals' empty p shells aren't projected on, so their neighbours' counts and shares take in part of that weight.", "The empty d shell of Sr is projected on for the shares, and not for the counts.", "The d shell of Sr is wide enough to take in part of the neighbours' states, so its weight in the filled states can be too high.", "These states are calculated without spin–orbit coupling, which would split Pb 6p.", "The remaining notes are on the crystal's structure and ground state.", "Without spin–orbit coupling, the gap in r²SCAN of a halide of Tl or Pb is typically about 10% too narrow.", "With spin–orbit coupling a gap in r²SCAN is usually too narrow, so it needn't be nearer the real one than the gap without."], "structure": {"cell": {"a": 5.824, "c": 11.646}, "sites": [["Sr", "2a", 0, 0, 0], ["Sr", "4d", 0, 0.5, 0.25], ["Pb", "2b", 0, 0, 0.5], ["F", "16m", 0.247, 0.247, 0.1264]], "relaxed_in": "r²SCAN", "starting_structure": "a calculated one, made by putting other elements into a structure from the Materials Project or the Crystallography Open Database and relaxing it with the learned potential PET-OMat"}, "values": {"filled_shells": {"Pb 6s": {"electrons_per_atom": 1.9, "centre_eV": -4.26, "lower_mark_eV": -6.2, "upper_mark_eV": -0.2}, "Pb 6p": {"electrons_per_atom": 0.7, "centre_eV": -3.27, "lower_mark_eV": -3.5, "upper_mark_eV": -2.5}, "F 2p": {"electrons_per_atom": 5.7, "centre_eV": -2.4, "lower_mark_eV": -3.3, "upper_mark_eV": -1.7}}, "shares_within_0.3_eV_of_the_valence_band_top_percent": {"F 2p": 64, "Pb 6s": 33, "Sr 4d": 1, "the rest": 2}, "shares_within_0.3_eV_of_the_conduction_band_bottom_percent": {"Pb 6p": 52, "Sr 4d": 13, "F 2p": 9, "the rest": 26}, "shares_of_the_highest_filled_state_percent": {"F 2p": 67, "Pb 6s": 31, "Sr 4d": 1, "the rest": 1}, "shares_of_the_lowest_empty_state_percent": {"Pb 6p": 49, "Sr 4d": 13, "F 2p": 8, "the rest": 30}}, "ground_state": {"method": "r²SCAN", "program": "our DFT code", "energy_above_hull_meV_per_atom": 0, "magnetic_order": "none"}, "run_times": {"this_property": ["Our DFT code, r²SCAN single point with density of states, 2 runs (12 atoms, 5×5×5 k-mesh, 11×11×11 k-mesh for the density of states): 9 to 10 s each on 16 vCPUs (AMD EPYC).", "Of these, the runs added for the analysis of the shells (methods run: r²SCAN) used 2.4 vCPU-minutes.", "Of these, the runs added for the analysis of the band edges (methods run: r²SCAN) used 2.7 vCPU-minutes.", "A calculation may also rest on runs that weren't added for it."]}}